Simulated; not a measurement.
{"material": "amorphous SiO₂/largely crystalline HfO₂ with an oxide layer of 75% Sr and 25% Te", "family": "dipole layers between amorphous silica and largely crystalline hafnia", "design": {"dopant": "Te", "codopant": "Sr", "share": 75}, "added_cations_1e14_per_cm2": {"Sr": 5.44, "Te": 1.81}, "method": "Learned potentials made this structure. NEP89 quenched the two films, and PET-MAD relaxed them, and then, with every mass set to 25 u, melted the middle of the stack at 5000 K, held it at 3200 K for 4.5 ps, cooled it to 1400 K in 9 ps and then to 100 K, and relaxed it. r²SCAN at 500 eV (PAW, Γ point, dipole correction) then relaxed it for up to 12 steps, towards 0.12 eV/Å. Atoms tagged 0 stayed where the potentials put them, and those tagged 2 moved as one body. The undoped stacks' and crystalline oxides' values were calculated beforehand in the DFT code, with the same PAW files. A threshold shift is the vacuum step of a blank, which is the same stack with a layer of HfO₂, less this stack's.", "check_against_measurements": "This method missed its check: for six elements, differences between mean shifts were 0.32 V off, where 0.25 was allowed and predicting no change gives 0.44. That supports a large change's direction, and not its size. The other quantities are unchecked. Measured with Sr alone, in other stacks: the most negative of five caps of unknown dose (Kirsch et al., Applied Physics Letters, 2008), whose shifts were 0.25 to 0.6 V in size (Sivasubramani et al., VLSI Symposium 2007). No measured shift was compared for Te.", "limits": "There is no silicon channel, gate metal or fixed charge, and the layer was put at the interface by hand. The potentials have no explicit long-range electrostatics. PET-MAD's energies favour large dipoles more than r²SCAN's do, so it probably exaggerates differences between layers. The slab's free faces can set its gap. The melt's height is fixed by an assumed volume for each oxide, which the added thickness mostly repeats.", "note": "This is one small glass. Its step scatters from glass to glass by 0.6 to 1.2 V, depending on the layer, so only the mean of many is a prediction. A state's shares are as the DFT code divides it among the atoms, and another division would give other shares.", "zero_of_the_shifts": "The blank only adds HfO₂ to HfO₂, which should shift nothing, yet its vacuum step lies 0.26 ± 0.05 V from that of the stack with no layer, for an unknown cause. So the zero of these shifts is unsure by about that much, and those from the blank were mostly more negative than the measured ones.", "threshold_shift_of_all_cells_V": {"mean": -1.175, "standard_error": 0.09, "cells": 128, "mean_from_the_stack_with_no_layer": -0.911}, "r2SCAN": {"vacuum_step_hafnia_less_silica_eV": -0.181, "slab_gap_eV": 3.928, "highest_filled_state_shares": {"O": 0.94, "Si": 0.0, "Hf": 0.04, "Te": 0.0, "Sr": 0.02}, "lowest_empty_state_shares": {"O": 0.45, "Si": 0.01, "Hf": 0.14, "Te": 0.39, "Sr": 0.02}, "threshold_shift_V": -1.368, "largest_force_left_eV_per_angstrom": 0.225, "dopants": {"Sr": {"effective_coordination_number": 5.31, "oxygen_bond_angstrom": 2.524, "share_of_its_oxygens_on_Si": 0.5, "share_of_its_oxygens_on_Hf": 0.46}, "Te": {"effective_coordination_number": 2.88, "oxygen_bond_angstrom": 1.885, "share_of_its_oxygens_on_Si": 0.17, "share_of_its_oxygens_on_Hf": 0.5}}, "Si_O_Si_bridges": 42, "oxygens_on_one_Si": 11, "O_O_bonds": 0}, "structure_from_the_learned_potentials": {"cell_angstrom": [10.5, 10.5, 29.0], "elements": "O O Si O O O O O O O Si O O O Si Si O O Si Si O O Si Si O O Si O Si Si O Si Si Si Si Si O Si Si O Si O Si O O O O O Si O O O O O O Si O O O O O O O Si O O Si O O O O O Hf O O Hf O O O O O Hf Hf Hf O Hf O O O O Hf O O O Hf O O Hf Hf O O O O O O O Hf O O O Hf Hf Hf O O O O O O O O Hf O O O Hf Hf Hf O Hf O Hf O O Hf O O O O Hf Hf Hf O O O O O O Te O Sr O Sr Te O O O Sr O Sr Sr Sr", "tags": "010111010010110100001001011111000111000000000101000011110111110111111000211212212211112222212211112211211212211121122121221121121222211211221221111111111111111111", "positions_angstrom": [[8.918, 8.432, 8.233], [3.136, 0.525, 11.685], [9.775, 1.052, 6.999], [7.866, 10.214, 10.006], [9.639, 8.431, 10.684], [5.604, 0.541, 10.956], [4.837, 8.443, 7.831], [10.368, 6.832, 12.505], [6.283, 1.078, 8.447], [0.777, 1.049, 6.412], [6.621, 8.981, 16.7], [5.702, 6.305, 5.403], [0.648, 0.336, 10.918], [4.746, 6.524, 9.895], [7.134, 6.383, 6.275], [1.649, 10.498, 12.166], [3.78, 4.45, 5.148], [2.109, 9.531, 5.287], [1.842, 8.138, 6.129], [5.511, 2.351, 7.801], [9.356, 9.271, 13.22], [2.535, 3.349, 7.101], [4.111, 5.93, 5.798], [7.911, 3.948, 10.266], [6.579, 3.515, 7.578], [1.321, 8.911, 12.291], [0.38, 1.486, 9.843], [4.081, 4.782, 11.816], [10.231, 8.443, 12.192], [8.381, 8.69, 9.737], [4.159, 5.885, 7.422], [8.142, 3.76, 7.301], [2.794, 3.078, 8.671], [9.964, 3.427, 12.146], [3.408, 5.472, 10.582], [1.224, 5.978, 12.368], [8.94, 2.442, 6.7], [2.239, 0.499, 5.985], [9.228, 8.556, 6.642], [8.087, 7.658, 5.873], [5.133, 6.892, 8.266], [8.111, 5.044, 6.275], [3.501, 2.99, 5.837], [4.367, 2.756, 8.87], [4.866, 2.257, 6.327], [10.31, 2.696, 10.708], [2.849, 6.98, 5.48], [6.72, 5.044, 10.327], [3.508, 9.333, 8.161], [3.264, 0.193, 7.266], [6.653, 6.576, 7.817], [2.259, 8.384, 7.698], [7.132, 7.704, 10.158], [2.165, 6.407, 11.102], [0.838, 4.387, 12.352], [4.335, 10.029, 11.183], [0.204, 7.961, 6.185], [2.689, 4.494, 9.495], [7.387, 2.398, 10.41], [6.271, 6.752, 12.486], [4.68, 8.981, 12.309], [1.574, 0.79, 13.54], [8.663, 4.085, 8.811], [6.817, 0.942, 9.973], [3.683, 9.576, 9.734], [8.763, 4.375, 11.577], [6.358, 6.491, 10.951], [1.814, 1.967, 9.246], [2.054, 6.248, 13.763], [9.102, 10.183, 6.39], [2.8, 1.732, 5.054], [9.939, 0.973, 8.619], [10.335, 7.925, 23.519], [5.168, 10.358, 20.25], [6.405, 1.111, 14.261], [6.835, 2.678, 23.521], [1.62, 2.568, 19.901], [1.588, 3.971, 23.893], [3.335, 1.202, 22.132], [3.335, 4.955, 18.298], [10.334, 9.177, 21.935], [3.335, 2.676, 23.519], [5.104, 1.21, 18.684], [8.592, 0.895, 18.373], [1.648, 5.101, 20.305], [10.402, 8.837, 19.711], [8.585, 1.532, 23.946], [3.335, 6.453, 22.134], [6.836, 6.452, 22.133], [8.584, 9.221, 23.893], [8.586, 5.34, 22.421], [8.427, 10.415, 20.199], [10.336, 6.455, 22.13], [1.584, 1.53, 23.944], [3.348, 8.929, 19.772], [8.04, 8.91, 15.993], [3.398, 3.061, 14.938], [10.44, 3.864, 19.798], [3.335, 7.926, 23.52], [5.085, 1.53, 23.945], [10.302, 10.263, 18.278], [8.561, 7.863, 19.747], [10.335, 1.204, 22.133], [2.474, 8.504, 15.244], [1.392, 1.087, 16.543], [5.086, 6.78, 23.945], [5.028, 6.321, 18.39], [6.834, 9.176, 21.937], [10.334, 3.927, 21.939], [6.641, 10.18, 17.974], [6.841, 8.891, 19.819], [1.641, 6.365, 18.539], [6.836, 7.925, 23.52], [1.585, 10.275, 20.214], [0.23, 7.689, 17.983], [5.081, 3.971, 23.894], [8.582, 3.972, 23.895], [6.649, 5.027, 18.253], [6.835, 1.203, 22.133], [7.078, 2.124, 18.933], [8.588, 6.78, 23.946], [5.085, 0.09, 22.42], [5.156, 7.791, 19.993], [9.935, 2.264, 18.726], [3.335, 3.926, 21.935], [1.516, 1.049, 18.456], [6.726, 3.883, 19.842], [1.584, 0.09, 22.418], [4.983, 2.582, 20.129], [5.085, 5.34, 22.421], [5.084, 9.22, 23.894], [8.584, 0.091, 22.42], [6.835, 3.925, 21.937], [3.449, 2.431, 18.098], [3.288, 3.681, 19.871], [1.583, 9.221, 23.891], [1.92, 5.95, 16.414], [8.579, 4.684, 20.264], [3.335, 9.175, 21.936], [10.335, 2.676, 23.521], [3.961, 3.84, 16.559], [1.584, 5.341, 22.421], [1.584, 6.78, 23.945], [0.076, 5.029, 18.253], [1.626, 7.764, 20.097], [5.412, 9.06, 15.645], [5.508, 2.32, 16.678], [3.415, 10.423, 18.319], [6.966, 2.451, 15.372], [5.032, 5.135, 20.256], [8.639, 6.444, 17.746], [3.36, 7.559, 18.236], [10.113, 0.629, 14.879], [1.168, 7.216, 15.292], [6.473, 7.742, 17.804], [4.883, 5.568, 16.295], [9.643, 2.548, 13.4], [3.357, 0.294, 15.469], [8.272, 1.512, 16.374], [6.947, 9.286, 13.53], [4.45, 7.004, 14.164], [2.939, 2.886, 12.718]]}, "structure_after_r2SCAN": {"cell_angstrom": [10.5, 10.5, 29.0], "elements": "O O Si O O O O O O O Si O O O Si Si O O Si Si O O Si Si O O Si O Si Si O Si Si Si Si Si O Si Si O Si O Si O O O O O Si O O O O O O Si O O O O O O O Si O O Si O O O O O Hf O O Hf O O O O O Hf Hf Hf O Hf O O O O Hf O O O Hf O O Hf Hf O O O O O O O Hf O O O Hf Hf Hf O O O O O O O O Hf O O O Hf Hf Hf O Hf O Hf O O Hf O O O O Hf Hf Hf O O O O O O Te O Sr O Sr Te O O O Sr O Sr Sr Sr", "tags": "010111010010110100001001011111000111000000000101000011110111110111111000211212212211112222212211112211211212211121122121221121121222211211221221111111111111111111", "positions_angstrom": [[8.918, 8.432, 8.233], [3.283, 0.143, 11.984], [9.775, 1.052, 6.999], [7.841, 10.168, 9.998], [9.658, 8.402, 10.667], [5.557, 0.528, 10.918], [4.837, 8.443, 7.831], [10.302, 6.681, 12.422], [6.283, 1.078, 8.447], [0.777, 1.049, 6.412], [6.662, 8.454, 16.504], [5.702, 6.305, 5.403], [1.016, 0.018, 10.505], [4.752, 6.505, 9.888], [7.134, 6.383, 6.275], [1.664, 10.354, 11.986], [3.78, 4.45, 5.148], [2.109, 9.531, 5.287], [1.842, 8.138, 6.129], [5.511, 2.351, 7.801], [9.358, 9.137, 13.203], [2.535, 3.349, 7.101], [4.111, 5.93, 5.798], [7.896, 3.902, 10.251], [6.579, 3.515, 7.578], [1.285, 8.818, 12.33], [0.415, 1.337, 9.85], [4.078, 4.8, 11.818], [10.222, 8.302, 12.185], [8.383, 8.649, 9.745], [4.159, 5.885, 7.422], [8.142, 3.76, 7.301], [2.794, 3.078, 8.671], [9.912, 3.247, 12.208], [3.396, 5.477, 10.578], [1.16, 5.815, 12.317], [8.94, 2.442, 6.7], [2.239, 0.499, 5.985], [9.228, 8.556, 6.642], [8.087, 7.658, 5.873], [5.133, 6.892, 8.266], [8.111, 5.044, 6.275], [3.501, 2.99, 5.837], [4.367, 2.756, 8.87], [4.866, 2.257, 6.327], [10.204, 2.226, 10.949], [2.849, 6.98, 5.48], [6.71, 4.995, 10.296], [3.508, 9.333, 8.161], [3.264, 0.193, 7.266], [6.653, 6.576, 7.817], [2.259, 8.384, 7.698], [7.164, 7.64, 10.187], [2.093, 6.326, 11.061], [0.808, 4.202, 12.254], [4.439, 9.854, 11.143], [0.204, 7.961, 6.185], [2.736, 4.508, 9.461], [7.358, 2.364, 10.399], [6.39, 6.512, 12.524], [4.943, 8.632, 11.968], [1.265, 0.993, 13.004], [8.663, 4.085, 8.811], [6.803, 0.906, 9.975], [3.651, 9.617, 9.717], [8.82, 4.241, 11.514], [6.361, 6.432, 10.966], [1.753, 2.096, 9.319], [1.977, 6.079, 13.683], [9.102, 10.183, 6.39], [2.8, 1.732, 5.054], [9.939, 0.973, 8.619], [10.387, 7.384, 23.242], [5.23, 9.825, 19.972], [6.459, 0.728, 13.977], [6.886, 2.137, 23.244], [1.667, 2.063, 19.59], [1.64, 3.43, 23.616], [3.387, 0.661, 21.855], [3.37, 4.451, 18.019], [10.385, 8.636, 21.658], [3.387, 2.135, 23.242], [5.184, 0.708, 18.446], [8.653, 0.395, 18.108], [1.706, 4.576, 20.024], [10.447, 8.369, 19.412], [8.637, 0.991, 23.669], [3.387, 5.912, 21.857], [6.888, 5.911, 21.856], [8.635, 8.68, 23.616], [8.637, 4.799, 22.144], [8.524, 9.878, 19.918], [10.388, 5.914, 21.853], [1.636, 0.989, 23.667], [3.4, 8.427, 19.508], [8.061, 8.204, 15.797], [3.524, 2.642, 14.682], [10.477, 3.375, 19.514], [3.387, 7.385, 23.244], [5.136, 0.989, 23.668], [10.383, 9.795, 17.962], [8.641, 7.358, 19.375], [10.386, 0.663, 21.856], [2.472, 8.244, 15.206], [1.558, 0.714, 16.267], [5.137, 6.239, 23.668], [5.072, 5.808, 18.189], [6.886, 8.635, 21.66], [10.386, 3.386, 21.662], [6.737, 9.663, 17.728], [6.893, 8.358, 19.564], [1.697, 5.847, 18.264], [6.888, 7.384, 23.243], [1.636, 9.764, 19.933], [0.36, 7.257, 17.561], [5.132, 3.43, 23.617], [8.633, 3.431, 23.618], [6.694, 4.501, 17.974], [6.887, 0.662, 21.857], [7.147, 1.607, 18.685], [8.639, 6.239, 23.669], [5.137, -0.451, 22.144], [5.208, 7.263, 19.785], [9.968, 1.797, 18.416], [3.386, 3.385, 21.658], [1.601, 0.556, 18.177], [6.79, 3.368, 19.572], [1.635, -0.45, 22.141], [5.047, 2.061, 19.887], [5.136, 4.8, 22.144], [5.136, 8.679, 23.617], [8.635, -0.45, 22.143], [6.886, 3.384, 21.66], [3.565, 1.931, 17.843], [3.343, 3.163, 19.602], [1.635, 8.68, 23.614], [1.968, 5.608, 16.177], [8.626, 4.163, 20.004], [3.387, 8.634, 21.659], [10.387, 2.135, 23.244], [4.102, 3.344, 16.326], [1.636, 4.8, 22.144], [1.635, 6.239, 23.669], [0.085, 4.587, 17.998], [1.625, 7.258, 19.793], [5.455, 8.643, 15.464], [5.603, 1.813, 16.402], [3.48, 9.927, 18.06], [7.06, 2.022, 15.103], [5.078, 4.605, 19.984], [8.668, 5.991, 17.318], [3.433, 7.055, 18.012], [10.252, 0.486, 14.704], [1.117, 7.013, 15.317], [6.467, 7.235, 17.604], [4.951, 5.099, 16.062], [9.442, 2.589, 13.554], [3.568, -0.081, 15.244], [8.288, 0.994, 16.1], [7.014, 8.84, 13.44], [4.406, 6.552, 14.103], [3.0, 2.714, 12.486]]}, "run_times": ["melt and quench of 2 cells with the learned potential PET-MAD, 64 runs (162 atoms): 2,706 to 5,179 s each on 4 vCPUs (AMD EPYC, Intel Xeon).", "r²SCAN relaxation, 128 runs (162 atoms): 121 to 1,333 s each on 16 vCPUs (AMD EPYC, Intel Xeon).", "HSE06 single point, 4 runs (162 atoms): 609 to 1,243 s each on 16 vCPUs (AMD EPYC, Intel Xeon)."]}